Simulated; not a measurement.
{"formula": "SmRh4B4", "space_group": "P4_2/nmc", "property": "plasma frequency and Fermi velocity", "method": {"name": "r²SCAN", "program": "Our DFT code and BoltzTraP2 26.3.1", "known_error": "In our tests on 28 metals, its plasma frequencies missed the measured ones by 13% in the median and were mostly too high, most of all in the magnets Fe and FeSn, at 1.7 and 2.6 times the measured."}, "notes": ["BoltzTraP2 interpolated the bands from 630 irreducible k-points. The sums over the Fermi surface are at 300 K, without spin–orbit coupling. The plasma frequency is Drude's, unscreened. All electrons are taken to have one mean free path λ, which isn't calculated. Correlations that make electrons heavier are left out.", "The remaining notes are on the crystal's structure and ground state.", "A real form can lie above another if it is made at high pressure or temperature. DFT can also misrank two forms, as r²SCAN puts rutile above anatase, and hcp Co above bcc.", "Sm is calculated as trivalent, with its 4f electrons held in the core, so their moment and levels are left out. Its PAW file is pslibrary's, regenerated with an added f projector that was set by agreement with VASP."], "caution": "The crystal's structure or ground state is in some doubt; see the notes after the results.", "values": {"plasma_frequency_eV": 3.67, "rms_fermi_velocity_1e5_m_per_s": 3.51, "resistivity_times_mean_free_path_1e-16_ohm_m2": 14.1, "lowest_plasma_frequency_eV": 2.82, "highest_plasma_frequency_eV": 4.02, "resistivity_times_mean_free_path_along_best_axis_1e-16_ohm_m2": 12.2, "resistivity_times_mean_free_path_along_worst_axis_1e-16_ohm_m2": 20.7}, "structure": {"origin_choice": 2, "cell": {"a": 5.327, "c": 7.465}, "sites": [["Sm", "2a", 0.75, 0.25, 0.75], ["Rh", "8g", 0.25, 0.5017, 0.6061], ["B", "8g", 0.25, 0.0804, 0.9018]], "relaxed_in": "r²SCAN", "starting_structure": "a calculated one from the Materials Project"}, "ground_state": {"method": "r²SCAN", "program": "our DFT code", "energy_above_hull_meV_per_atom": 33, "magnetic_order_without_4f_moments": "none"}, "notes_on_the_results": {"notes": ["The plasma frequency is 4.02 eV in the ab plane and 2.82 along c, with a root mean square of 3.67. On their own k-mesh, these sums have 0.49 states per eV and atom at the Fermi level.", "The resistivity times λ is 12.2 × 10⁻¹⁶ Ω m² in the ab plane and 20.7 along c, with a harmonic mean of 14.1.", "The remaining notes are on the crystal's structure and ground state.", "Another structure of this formula, one built by analogy with a form of SmIr₄B₄, in space group P4_2/n, lies 32 meV per atom below the crystal."]}, "run_times": {"this_property": ["Our DFT code, r²SCAN single point with band energies, 7 runs (18 atoms, 216 k-points): from 10 s (bands at 48 k-points) to 35 s (bands at 630 k-points) on 16 vCPUs (AMD EPYC), summing to 2.4 min.", "BoltzTraP2, band interpolation and Boltzmann transport, 4 runs (18 atoms, 6 bands): from 3 s (48 irreducible k-points) to 6 s (630 irreducible k-points) on 4 vCPUs (Intel Xeon), summing to 16 s.", "Together these used 39 vCPU-minutes."]}}